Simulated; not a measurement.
{"formula": "Y2AlSn2", "space_group": "P4/mbm", "property": "Mössbauer parameters", "of": {"nucleus": "119Sn"}, "method": {"name": "r²SCAN", "program": "dft", "known_error": "In our tests its isomer shifts missed 27 measured ones by 0.12 mm/s on average, and its splittings were typically a quarter off, and too large for tin(II)."}, "notes": ["The parameters are for atoms at rest. Velocities are for the γ ray of 23.87 keV. The splitting has the sign of eQVzz, for the excited level's tabulated quadrupole moment Q of −132 mb (Stone, IAEA, INDC(NDS)-0833, 2021).", "The isomer shift is against CaSnO₃ or SnO₂, from the density at the nucleus by a straight line that is fitted to the measured shifts of 27 sites. How well it ranks similar crystals hasn't been tested.", "Spin–orbit coupling is left out, which can move the gradients at and beside Sn. In our tests it moved some heavy elements' by next to nothing, and Bi's in Bi₂Se₃ by over half."], "caution": "The crystal's structure or ground state is in some doubt; see the notes after the results.", "structure": {"cell": {"a": 7.421, "c": 4.569}, "sites": [["Y", "4g", 0.1732, 0.6732, 0], ["Al", "2b", 0, 0, 0.5], ["Sn", "4h", 0.3636, 0.8636, 0.5]], "relaxed_in": "r²SCAN", "starting_structure": "a calculated one from the Alexandria database"}, "values": {"sites": {"Sn": {"isomer_shift_mm_per_s": 1.85, "quadrupole_splitting_mm_per_s": 1.36, "Vzz_1e21_V_per_m2": -16.0, "asymmetry": 0.38, "Vzz_axis": "along c"}}}, "ground_state": {"method": "r²SCAN", "program": "dft", "energy_above_hull_meV_per_atom": 104, "magnetic_order": "none"}, "notes_on_the_results": {"notes": ["By Löwdin's projections, Sn's valence shell holds 1.27 s and 3.01 p electrons, of which the p orbital along the axis of Vzz holds 1.16 electrons, and the two across it 0.92 each on average. These counts move charge from anions to cations, so they compare only between sites with like neighbours, and to about 0.03 electron. In our tests such counts followed large changes of a gradient, but not always those of about 10%. In a few test crystals an s electron was worth about +3.6 mm/s of shift, and a p electron −0.4.", "The remaining notes are on the crystal's structure and ground state.", "Another structure of this formula, one built by analogy with a form of Y₂AlSi₂, in space group Immm, lies 40 meV per atom below the crystal."]}, "run_times": {"this_property": ["r²SCAN single point with electric field gradients (10 atoms, 1,536 k-points): 22 s on 16 vCPUs (Intel Xeon).", "r²SCAN single point with electric field gradients (10 atoms, 720 k-points): 49 s on 4 vCPUs (Intel Xeon).", "r²SCAN single point (10 atoms, 350 k-points): 26 s on 4 vCPUs (Intel Xeon).", "Together these used 11 vCPU-minutes."]}}